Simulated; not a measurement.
{"series": "On α-cristobalite SiO₂(101) with 4.9 F per nm², a compound of Si hands one Cl to one Si atom, and leaves with one of the surface's halogen atoms", "what_changes": "the ligands that stay", "about": "These values are gathered from the members' own records, and the series may have further members that aren't given here. A pair of members is compared in the methods that have both. The methods disagree on it if two put it in opposite orders, each by more than any stated margin, and it's otherwise too close to tell if one is within that margin. Signs are counted likewise. A percentage is null where the mean size is within the margin. Agreement between methods doesn't show that they're right.", "quantities": [{"quantity": "the barrier from the lowest earlier minimum on the surface to the saddle, in eV", "methods_and_checks": ["A model of a step in thermal atomic layer etching. Materials and reagents are varied systematically, so this pair needn't be a known or workable etch. A star marks what is bound to the surface. Each gas is the one written molecule, though some would condense or form dimers, as those of Al and Ga do strongly. Plane-wave PAW DFT on slabs in the DFT code, with no zero-point terms. A learned potential proposed the structures, r²SCAN+rVV10 converged them, and any other method is a single point on those. This sort missed our check against the temperatures at which chlorosilanes begin to exchange Cl for F on fluoride powders, which tests only an order. Over 14 cases, the path's highest point over the free reagent in r²SCAN+rVV10 put 16 of 22 like pairs (73%) in the measured order, where the mark was 75% and chance gives 50%. No other reagent or sort of surface was tested. Si(CH₃)₄, which doesn't react, lay above SiCl₄ on 5 of the 5 fluorides that have both values, where the mark was 5 of 6. No single step's measured barrier was found. RPBE has no dispersion term, so can put a state that dispersion binds, as it does a large adsorbed molecule, far too high. The methods' agreement is therefore also counted without it. A value “on a cluster” is a hybrid's on the slab, corrected to the named method on a cluster that is cut from it, and so isn't independent of that hybrid's. A search with twice the effort and another seed led DFT to a highest saddle or a product over 0.1 eV lower in 8 of 28 repeated cases (by up to 1.19 eV), and to another sort of outcome in 3. On bare oxides alone, it found a lower one in 4 of 7. "], "members": [{"member": "SiCl(CH₃)₃", "note": "F* + SiCl(CH₃)₃ → Cl* + SiF(CH₃)₃. Si goes to a terminal F of the same Si atom.", "r²SCAN+rVV10": 1.93, "CCSD(T) on a cluster": 2.11, "HSE06-D3(BJ)": 1.96, "rev-vdW-DF2": 1.83, "RPBE": 2.04, "ωB97M-V": 1.91}, {"member": "SiCl₂(CH₃)₂", "note": "F* + SiCl₂(CH₃)₂ → Cl* + SiFCl(CH₃)₂. Si goes to a terminal F of the same Si atom.", "r²SCAN+rVV10": 1.92, "CCSD(T) on a cluster": 2.1, "HSE06-D3(BJ)": 1.94, "rev-vdW-DF2": 1.83, "RPBE": 2.09, "ωB97M-V": 1.9}, {"member": "SiCl₃(CH₃)", "note": "F* + SiCl₃(CH₃) → Cl* + SiFCl₂(CH₃). Si goes to a terminal F of the same Si atom.", "r²SCAN+rVV10": 2.07, "CCSD(T) on a cluster": 2.25, "HSE06-D3(BJ)": 2.1, "rev-vdW-DF2": 1.97, "RPBE": 2.26, "ωB97M-V": 2.06}, {"member": "SiCl₄", "note": "F* + SiCl₄ → Cl* + SiFCl₃. Si goes to a terminal F of the same Si atom.", "r²SCAN+rVV10": 2.12, "CCSD(T) on a cluster": 2.33, "HSE06-D3(BJ)": 2.14, "rev-vdW-DF2": 2.03, "RPBE": 2.32, "ωB97M-V": 2.14}, {"member": "SiF₂Cl₂", "note": "F* + SiF₂Cl₂ → Cl* + SiF₃Cl. Si goes to a terminal F of the same Si atom.", "r²SCAN+rVV10": 1.97, "CCSD(T) on a cluster": 2.19, "HSE06-D3(BJ)": 2.03, "rev-vdW-DF2": 1.92, "RPBE": 2.23, "ωB97M-V": 2.0}, {"member": "SiHCl(CH₃)₂", "note": "F* + SiHCl(CH₃)₂ → Cl* + SiHF(CH₃)₂. Si goes to a terminal F of the same Si atom.", "r²SCAN+rVV10": 1.9, "CCSD(T) on a cluster": 2.07, "HSE06-D3(BJ)": 1.92, "rev-vdW-DF2": 1.78, "RPBE": 1.93, "ωB97M-V": 1.88}], "agreement": {"margin": 0.03, "all methods but CCSD(T) on a cluster and RPBE": {"on_each_member's_sign": {"agree": 6, "disagree": 0}, "on_each_pair's_order": {"agree": 12, "disagree": 0, "too_close_to_tell": 3}}, "all methods": {"on_each_member's_sign": {"agree": 6, "disagree": 0}, "on_each_pair's_order": {"agree": 11, "disagree": 0, "too_close_to_tell": 4}}, "HSE06-D3(BJ) against r²SCAN+rVV10": {"on_each_member's_sign": {"agree": 6, "disagree": 0}, "on_each_pair's_order": {"agree": 12, "disagree": 0, "too_close_to_tell": 3}, "mean_difference": 0.03, "mean_absolute_difference_as_percent_of_the_mean_size": 1.5, "mean_absolute_difference_in_changes_between_members_as_percent_of_their_mean_size": 15.1}, "rev-vdW-DF2 against r²SCAN+rVV10": {"on_each_member's_sign": {"agree": 6, "disagree": 0}, "on_each_pair's_order": {"agree": 12, "disagree": 0, "too_close_to_tell": 3}, "mean_difference": -0.0917, "mean_absolute_difference_as_percent_of_the_mean_size": 4.6, "mean_absolute_difference_in_changes_between_members_as_percent_of_their_mean_size": 24.5}, "ωB97M-V against r²SCAN+rVV10": {"on_each_member's_sign": {"agree": 6, "disagree": 0}, "on_each_pair's_order": {"agree": 12, "disagree": 0, "too_close_to_tell": 3}, "mean_difference": -0.00333, "mean_absolute_difference_as_percent_of_the_mean_size": 1.0, "mean_absolute_difference_in_changes_between_members_as_percent_of_their_mean_size": 23.9}, "CCSD(T) on a cluster against r²SCAN+rVV10": {"on_each_member's_sign": {"agree": 6, "disagree": 0}, "on_each_pair's_order": {"agree": 12, "disagree": 0, "too_close_to_tell": 3}, "mean_difference": 0.19, "mean_absolute_difference_as_percent_of_the_mean_size": 9.6, "mean_absolute_difference_in_changes_between_members_as_percent_of_their_mean_size": 21.4}, "RPBE against r²SCAN+rVV10": {"on_each_member's_sign": {"agree": 6, "disagree": 0}, "on_each_pair's_order": {"agree": 11, "disagree": 0, "too_close_to_tell": 4}, "mean_difference": 0.16, "mean_absolute_difference_as_percent_of_the_mean_size": 8.1, "mean_absolute_difference_in_changes_between_members_as_percent_of_their_mean_size": 90.6}}}, {"quantity": "the largest rise on the whole way from the reactants to the products, any desorption included, in eV", "methods_and_checks": ["A model of a step in thermal atomic layer etching. Materials and reagents are varied systematically, so this pair needn't be a known or workable etch. A star marks what is bound to the surface. Each gas is the one written molecule, though some would condense or form dimers, as those of Al and Ga do strongly. Plane-wave PAW DFT on slabs in the DFT code, with no zero-point terms. A learned potential proposed the structures, r²SCAN+rVV10 converged them, and any other method is a single point on those. This sort missed our check against the temperatures at which chlorosilanes begin to exchange Cl for F on fluoride powders, which tests only an order. Over 14 cases, the path's highest point over the free reagent in r²SCAN+rVV10 put 16 of 22 like pairs (73%) in the measured order, where the mark was 75% and chance gives 50%. No other reagent or sort of surface was tested. Si(CH₃)₄, which doesn't react, lay above SiCl₄ on 5 of the 5 fluorides that have both values, where the mark was 5 of 6. No single step's measured barrier was found. RPBE has no dispersion term, so can put a state that dispersion binds, as it does a large adsorbed molecule, far too high. The methods' agreement is therefore also counted without it. A value “on a cluster” is a hybrid's on the slab, corrected to the named method on a cluster that is cut from it, and so isn't independent of that hybrid's. A search with twice the effort and another seed led DFT to a highest saddle or a product over 0.1 eV lower in 8 of 28 repeated cases (by up to 1.19 eV), and to another sort of outcome in 3. On bare oxides alone, it found a lower one in 4 of 7. "], "members": [{"member": "SiCl(CH₃)₃", "note": "F* + SiCl(CH₃)₃ → Cl* + SiF(CH₃)₃. Si goes to a terminal F of the same Si atom.", "r²SCAN+rVV10": 1.93, "CCSD(T) on a cluster": 2.11, "HSE06-D3(BJ)": 1.96, "rev-vdW-DF2": 1.83, "RPBE": 2.27, "ωB97M-V": 1.91}, {"member": "SiCl₂(CH₃)₂", "note": "F* + SiCl₂(CH₃)₂ → Cl* + SiFCl(CH₃)₂. Si goes to a terminal F of the same Si atom.", "r²SCAN+rVV10": 1.92, "CCSD(T) on a cluster": 2.1, "HSE06-D3(BJ)": 1.94, "rev-vdW-DF2": 1.83, "RPBE": 2.32, "ωB97M-V": 1.9}, {"member": "SiCl₃(CH₃)", "note": "F* + SiCl₃(CH₃) → Cl* + SiFCl₂(CH₃). Si goes to a terminal F of the same Si atom.", "r²SCAN+rVV10": 2.07, "CCSD(T) on a cluster": 2.25, "HSE06-D3(BJ)": 2.1, "rev-vdW-DF2": 1.97, "RPBE": 2.49, "ωB97M-V": 2.06}, {"member": "SiCl₄", "note": "F* + SiCl₄ → Cl* + SiFCl₃. Si goes to a terminal F of the same Si atom.", "r²SCAN+rVV10": 2.12, "CCSD(T) on a cluster": 2.33, "HSE06-D3(BJ)": 2.14, "rev-vdW-DF2": 2.03, "RPBE": 2.56, "ωB97M-V": 2.14}, {"member": "SiF₂Cl₂", "note": "F* + SiF₂Cl₂ → Cl* + SiF₃Cl. Si goes to a terminal F of the same Si atom.", "r²SCAN+rVV10": 1.97, "CCSD(T) on a cluster": 2.19, "HSE06-D3(BJ)": 2.03, "rev-vdW-DF2": 1.92, "RPBE": 2.43, "ωB97M-V": 2.0}, {"member": "SiHCl(CH₃)₂", "note": "F* + SiHCl(CH₃)₂ → Cl* + SiHF(CH₃)₂. Si goes to a terminal F of the same Si atom.", "r²SCAN+rVV10": 1.9, "CCSD(T) on a cluster": 2.07, "HSE06-D3(BJ)": 1.92, "rev-vdW-DF2": 1.78, "RPBE": 2.14, "ωB97M-V": 1.88}], "agreement": {"margin": 0.03, "all methods but CCSD(T) on a cluster and RPBE": {"on_each_member's_sign": {"agree": 6, "disagree": 0}, "on_each_pair's_order": {"agree": 12, "disagree": 0, "too_close_to_tell": 3}}, "all methods": {"on_each_member's_sign": {"agree": 6, "disagree": 0}, "on_each_pair's_order": {"agree": 12, "disagree": 0, "too_close_to_tell": 3}}, "HSE06-D3(BJ) against r²SCAN+rVV10": {"on_each_member's_sign": {"agree": 6, "disagree": 0}, "on_each_pair's_order": {"agree": 12, "disagree": 0, "too_close_to_tell": 3}, "mean_difference": 0.03, "mean_absolute_difference_as_percent_of_the_mean_size": 1.5, "mean_absolute_difference_in_changes_between_members_as_percent_of_their_mean_size": 15.1}, "rev-vdW-DF2 against r²SCAN+rVV10": {"on_each_member's_sign": {"agree": 6, "disagree": 0}, "on_each_pair's_order": {"agree": 12, "disagree": 0, "too_close_to_tell": 3}, "mean_difference": -0.0917, "mean_absolute_difference_as_percent_of_the_mean_size": 4.6, "mean_absolute_difference_in_changes_between_members_as_percent_of_their_mean_size": 24.5}, "ωB97M-V against r²SCAN+rVV10": {"on_each_member's_sign": {"agree": 6, "disagree": 0}, "on_each_pair's_order": {"agree": 12, "disagree": 0, "too_close_to_tell": 3}, "mean_difference": -0.00333, "mean_absolute_difference_as_percent_of_the_mean_size": 1.0, "mean_absolute_difference_in_changes_between_members_as_percent_of_their_mean_size": 23.9}, "CCSD(T) on a cluster against r²SCAN+rVV10": {"on_each_member's_sign": {"agree": 6, "disagree": 0}, "on_each_pair's_order": {"agree": 12, "disagree": 0, "too_close_to_tell": 3}, "mean_difference": 0.19, "mean_absolute_difference_as_percent_of_the_mean_size": 9.6, "mean_absolute_difference_in_changes_between_members_as_percent_of_their_mean_size": 21.4}, "RPBE against r²SCAN+rVV10": {"on_each_member's_sign": {"agree": 6, "disagree": 0}, "on_each_pair's_order": {"agree": 12, "disagree": 0, "too_close_to_tell": 3}, "mean_difference": 0.383, "mean_absolute_difference_as_percent_of_the_mean_size": 19.3, "mean_absolute_difference_in_changes_between_members_as_percent_of_their_mean_size": 89.3}}}, {"quantity": "the saddle's energy from the gas, in eV", "methods_and_checks": ["A model of a step in thermal atomic layer etching. Materials and reagents are varied systematically, so this pair needn't be a known or workable etch. A star marks what is bound to the surface. Each gas is the one written molecule, though some would condense or form dimers, as those of Al and Ga do strongly. Plane-wave PAW DFT on slabs in the DFT code, with no zero-point terms. A learned potential proposed the structures, r²SCAN+rVV10 converged them, and any other method is a single point on those. This sort missed our check against the temperatures at which chlorosilanes begin to exchange Cl for F on fluoride powders, which tests only an order. Over 14 cases, the path's highest point over the free reagent in r²SCAN+rVV10 put 16 of 22 like pairs (73%) in the measured order, where the mark was 75% and chance gives 50%. No other reagent or sort of surface was tested. Si(CH₃)₄, which doesn't react, lay above SiCl₄ on 5 of the 5 fluorides that have both values, where the mark was 5 of 6. No single step's measured barrier was found. RPBE has no dispersion term, so can put a state that dispersion binds, as it does a large adsorbed molecule, far too high. The methods' agreement is therefore also counted without it. A value “on a cluster” is a hybrid's on the slab, corrected to the named method on a cluster that is cut from it, and so isn't independent of that hybrid's. A search with twice the effort and another seed led DFT to a highest saddle or a product over 0.1 eV lower in 8 of 28 repeated cases (by up to 1.19 eV), and to another sort of outcome in 3. On bare oxides alone, it found a lower one in 4 of 7. "], "members": [{"member": "SiCl(CH₃)₃", "note": "F* + SiCl(CH₃)₃ → Cl* + SiF(CH₃)₃. Si goes to a terminal F of the same Si atom.", "r²SCAN+rVV10": 1.49, "CCSD(T) on a cluster": 1.66, "HSE06-D3(BJ)": 1.48, "rev-vdW-DF2": 1.46, "RPBE": 2.27, "ωB97M-V": 1.44}, {"member": "SiCl₂(CH₃)₂", "note": "F* + SiCl₂(CH₃)₂ → Cl* + SiFCl(CH₃)₂. Si goes to a terminal F of the same Si atom.", "r²SCAN+rVV10": 1.51, "CCSD(T) on a cluster": 1.68, "HSE06-D3(BJ)": 1.49, "rev-vdW-DF2": 1.5, "RPBE": 2.32, "ωB97M-V": 1.47}, {"member": "SiCl₃(CH₃)", "note": "F* + SiCl₃(CH₃) → Cl* + SiFCl₂(CH₃). Si goes to a terminal F of the same Si atom.", "r²SCAN+rVV10": 1.68, "CCSD(T) on a cluster": 1.86, "HSE06-D3(BJ)": 1.66, "rev-vdW-DF2": 1.66, "RPBE": 2.49, "ωB97M-V": 1.65}, {"member": "SiCl₄", "note": "F* + SiCl₄ → Cl* + SiFCl₃. Si goes to a terminal F of the same Si atom.", "r²SCAN+rVV10": 1.75, "CCSD(T) on a cluster": 1.96, "HSE06-D3(BJ)": 1.72, "rev-vdW-DF2": 1.74, "RPBE": 2.56, "ωB97M-V": 1.75}, {"member": "SiF₂Cl₂", "note": "F* + SiF₂Cl₂ → Cl* + SiF₃Cl. Si goes to a terminal F of the same Si atom.", "r²SCAN+rVV10": 1.61, "CCSD(T) on a cluster": 1.85, "HSE06-D3(BJ)": 1.65, "rev-vdW-DF2": 1.64, "RPBE": 2.43, "ωB97M-V": 1.64}, {"member": "SiHCl(CH₃)₂", "note": "F* + SiHCl(CH₃)₂ → Cl* + SiHF(CH₃)₂. Si goes to a terminal F of the same Si atom.", "r²SCAN+rVV10": 1.48, "CCSD(T) on a cluster": 1.66, "HSE06-D3(BJ)": 1.47, "rev-vdW-DF2": 1.44, "RPBE": 2.14, "ωB97M-V": 1.45}], "agreement": {"margin": 0.03, "all methods but CCSD(T) on a cluster and RPBE": {"on_each_member's_sign": {"agree": 6, "disagree": 0}, "on_each_pair's_order": {"agree": 11, "disagree": 0, "too_close_to_tell": 4}}, "all methods": {"on_each_member's_sign": {"agree": 6, "disagree": 0}, "on_each_pair's_order": {"agree": 11, "disagree": 0, "too_close_to_tell": 4}}, "HSE06-D3(BJ) against r²SCAN+rVV10": {"on_each_member's_sign": {"agree": 6, "disagree": 0}, "on_each_pair's_order": {"agree": 11, "disagree": 0, "too_close_to_tell": 4}, "mean_difference": -0.00833, "mean_absolute_difference_as_percent_of_the_mean_size": 1.4, "mean_absolute_difference_in_changes_between_members_as_percent_of_their_mean_size": 19.3}, "rev-vdW-DF2 against r²SCAN+rVV10": {"on_each_member's_sign": {"agree": 6, "disagree": 0}, "on_each_pair's_order": {"agree": 11, "disagree": 0, "too_close_to_tell": 4}, "mean_difference": -0.0133, "mean_absolute_difference_as_percent_of_the_mean_size": 1.5, "mean_absolute_difference_in_changes_between_members_as_percent_of_their_mean_size": 20.8}, "ωB97M-V against r²SCAN+rVV10": {"on_each_member's_sign": {"agree": 6, "disagree": 0}, "on_each_pair's_order": {"agree": 11, "disagree": 0, "too_close_to_tell": 4}, "mean_difference": -0.02, "mean_absolute_difference_as_percent_of_the_mean_size": 1.9, "mean_absolute_difference_in_changes_between_members_as_percent_of_their_mean_size": 25.7}, "CCSD(T) on a cluster against r²SCAN+rVV10": {"on_each_member's_sign": {"agree": 6, "disagree": 0}, "on_each_pair's_order": {"agree": 11, "disagree": 0, "too_close_to_tell": 4}, "mean_difference": 0.192, "mean_absolute_difference_as_percent_of_the_mean_size": 12.1, "mean_absolute_difference_in_changes_between_members_as_percent_of_their_mean_size": 23.3}, "RPBE against r²SCAN+rVV10": {"on_each_member's_sign": {"agree": 6, "disagree": 0}, "on_each_pair's_order": {"agree": 12, "disagree": 0, "too_close_to_tell": 3}, "mean_difference": 0.782, "mean_absolute_difference_as_percent_of_the_mean_size": 49.3, "mean_absolute_difference_in_changes_between_members_as_percent_of_their_mean_size": 44.1}}}, {"quantity": "the adsorption energy, in eV", "methods_and_checks": ["A model of a step in thermal atomic layer etching. Materials and reagents are varied systematically, so this pair needn't be a known or workable etch. A star marks what is bound to the surface. Each gas is the one written molecule, though some would condense or form dimers, as those of Al and Ga do strongly. Plane-wave PAW DFT on slabs in the DFT code, with no zero-point terms. A learned potential proposed the structures, r²SCAN+rVV10 converged them, and any other method is a single point on those. This sort missed our check against the temperatures at which chlorosilanes begin to exchange Cl for F on fluoride powders, which tests only an order. Over 14 cases, the path's highest point over the free reagent in r²SCAN+rVV10 put 16 of 22 like pairs (73%) in the measured order, where the mark was 75% and chance gives 50%. No other reagent or sort of surface was tested. Si(CH₃)₄, which doesn't react, lay above SiCl₄ on 5 of the 5 fluorides that have both values, where the mark was 5 of 6. No single step's measured barrier was found. RPBE has no dispersion term, so can put a state that dispersion binds, as it does a large adsorbed molecule, far too high. The methods' agreement is therefore also counted without it. A value “on a cluster” is a hybrid's on the slab, corrected to the named method on a cluster that is cut from it, and so isn't independent of that hybrid's. A search with twice the effort and another seed led DFT to a highest saddle or a product over 0.1 eV lower in 8 of 28 repeated cases (by up to 1.19 eV), and to another sort of outcome in 3. On bare oxides alone, it found a lower one in 4 of 7. "], "members": [{"member": "SiCl(CH₃)₃", "note": "F* + SiCl(CH₃)₃ → Cl* + SiF(CH₃)₃.", "r²SCAN+rVV10": -0.44, "CCSD(T) on a cluster": -0.45, "HSE06-D3(BJ)": -0.48, "rev-vdW-DF2": -0.37, "RPBE": 0.23, "ωB97M-V": -0.47}, {"member": "SiCl₂(CH₃)₂", "note": "F* + SiCl₂(CH₃)₂ → Cl* + SiFCl(CH₃)₂.", "r²SCAN+rVV10": -0.41, "CCSD(T) on a cluster": -0.42, "HSE06-D3(BJ)": -0.45, "rev-vdW-DF2": -0.34, "RPBE": 0.23, "ωB97M-V": -0.43}, {"member": "SiCl₃(CH₃)", "note": "F* + SiCl₃(CH₃) → Cl* + SiFCl₂(CH₃).", "r²SCAN+rVV10": -0.39, "CCSD(T) on a cluster": -0.39, "HSE06-D3(BJ)": -0.44, "rev-vdW-DF2": -0.31, "RPBE": 0.23, "ωB97M-V": -0.4}, {"member": "SiCl₄", "note": "F* + SiCl₄ → Cl* + SiFCl₃.", "r²SCAN+rVV10": -0.37, "CCSD(T) on a cluster": -0.37, "HSE06-D3(BJ)": -0.42, "rev-vdW-DF2": -0.3, "RPBE": 0.25, "ωB97M-V": -0.39}, {"member": "SiF₂Cl₂", "note": "F* + SiF₂Cl₂ → Cl* + SiF₃Cl.", "r²SCAN+rVV10": -0.36, "CCSD(T) on a cluster": -0.35, "HSE06-D3(BJ)": -0.39, "rev-vdW-DF2": -0.28, "RPBE": 0.19, "ωB97M-V": -0.36}, {"member": "SiHCl(CH₃)₂", "note": "F* + SiHCl(CH₃)₂ → Cl* + SiHF(CH₃)₂.", "r²SCAN+rVV10": -0.41, "CCSD(T) on a cluster": -0.42, "HSE06-D3(BJ)": -0.45, "rev-vdW-DF2": -0.35, "RPBE": 0.21, "ωB97M-V": -0.43}], "agreement": {"margin": 0.03, "all methods but CCSD(T) on a cluster and RPBE": {"on_each_member's_sign": {"agree": 6, "disagree": 0}, "on_each_pair's_order": {"agree": 5, "disagree": 0, "too_close_to_tell": 10}}, "all methods": {"on_each_member's_sign": {"agree": 0, "disagree": 6}, "on_each_pair's_order": {"agree": 0, "disagree": 3, "too_close_to_tell": 12}}, "HSE06-D3(BJ) against r²SCAN+rVV10": {"on_each_member's_sign": {"agree": 6, "disagree": 0}, "on_each_pair's_order": {"agree": 5, "disagree": 0, "too_close_to_tell": 10}, "mean_difference": -0.0417, "mean_absolute_difference_as_percent_of_the_mean_size": 10.5, "mean_absolute_difference_in_changes_between_members_as_percent_of_their_mean_size": 24.1}, "rev-vdW-DF2 against r²SCAN+rVV10": {"on_each_member's_sign": {"agree": 6, "disagree": 0}, "on_each_pair's_order": {"agree": 7, "disagree": 0, "too_close_to_tell": 8}, "mean_difference": 0.0717, "mean_absolute_difference_as_percent_of_the_mean_size": 18.1, "mean_absolute_difference_in_changes_between_members_as_percent_of_their_mean_size": 24.1}, "ωB97M-V against r²SCAN+rVV10": {"on_each_member's_sign": {"agree": 6, "disagree": 0}, "on_each_pair's_order": {"agree": 7, "disagree": 0, "too_close_to_tell": 8}, "mean_difference": -0.0167, "mean_absolute_difference_as_percent_of_the_mean_size": 4.2, "mean_absolute_difference_in_changes_between_members_as_percent_of_their_mean_size": 33.3}, "CCSD(T) on a cluster against r²SCAN+rVV10": {"on_each_member's_sign": {"agree": 6, "disagree": 0}, "on_each_pair's_order": {"agree": 7, "disagree": 0, "too_close_to_tell": 8}, "mean_difference": -0.00333, "mean_absolute_difference_as_percent_of_the_mean_size": 1.7, "mean_absolute_difference_in_changes_between_members_as_percent_of_their_mean_size": 25.9}, "RPBE against r²SCAN+rVV10": {"on_each_member's_sign": {"agree": 0, "disagree": 6}, "on_each_pair's_order": {"agree": 1, "disagree": 2, "too_close_to_tell": 12}, "mean_difference": 0.62, "mean_absolute_difference_as_percent_of_the_mean_size": 156.3, "mean_absolute_difference_in_changes_between_members_as_percent_of_their_mean_size": 122.2}}}, {"quantity": "the reaction energy, in eV", "methods_and_checks": ["A model of a step in thermal atomic layer etching. Materials and reagents are varied systematically, so this pair needn't be a known or workable etch. A star marks what is bound to the surface. Each gas is the one written molecule, though some would condense or form dimers, as those of Al and Ga do strongly. Plane-wave PAW DFT on slabs in the DFT code, with no zero-point terms. A learned potential proposed the structures, r²SCAN+rVV10 converged them, and any other method is a single point on those. This sort missed our check against the temperatures at which chlorosilanes begin to exchange Cl for F on fluoride powders, which tests only an order. Over 14 cases, the path's highest point over the free reagent in r²SCAN+rVV10 put 16 of 22 like pairs (73%) in the measured order, where the mark was 75% and chance gives 50%. No other reagent or sort of surface was tested. Si(CH₃)₄, which doesn't react, lay above SiCl₄ on 5 of the 5 fluorides that have both values, where the mark was 5 of 6. No single step's measured barrier was found. RPBE has no dispersion term, so can put a state that dispersion binds, as it does a large adsorbed molecule, far too high. The methods' agreement is therefore also counted without it. A value “on a cluster” is a hybrid's on the slab, corrected to the named method on a cluster that is cut from it, and so isn't independent of that hybrid's. A search with twice the effort and another seed led DFT to a highest saddle or a product over 0.1 eV lower in 8 of 28 repeated cases (by up to 1.19 eV), and to another sort of outcome in 3. On bare oxides alone, it found a lower one in 4 of 7. "], "members": [{"member": "SiCl(CH₃)₃", "note": "F* + SiCl(CH₃)₃ → Cl* + SiF(CH₃)₃.", "r²SCAN+rVV10": 0.14, "CCSD(T) on a cluster": 0.16, "HSE06-D3(BJ)": 0.12, "rev-vdW-DF2": 0.12, "RPBE": 0.17, "ωB97M-V": 0.12}, {"member": "SiCl₂(CH₃)₂", "note": "F* + SiCl₂(CH₃)₂ → Cl* + SiFCl(CH₃)₂.", "r²SCAN+rVV10": 0.07, "CCSD(T) on a cluster": 0.08, "HSE06-D3(BJ)": 0.05, "rev-vdW-DF2": 0.05, "RPBE": 0.11, "ωB97M-V": 0.05}, {"member": "SiCl₃(CH₃)", "note": "F* + SiCl₃(CH₃) → Cl* + SiFCl₂(CH₃).", "r²SCAN+rVV10": 0.02, "CCSD(T) on a cluster": 0.03, "HSE06-D3(BJ)": 0.0, "rev-vdW-DF2": 0.01, "RPBE": 0.07, "ωB97M-V": 0.0}, {"member": "SiCl₄", "note": "F* + SiCl₄ → Cl* + SiFCl₃.", "r²SCAN+rVV10": 0.0, "CCSD(T) on a cluster": 0.0, "HSE06-D3(BJ)": -0.02, "rev-vdW-DF2": 0.0, "RPBE": 0.06, "ωB97M-V": -0.02}, {"member": "SiF₂Cl₂", "note": "F* + SiF₂Cl₂ → Cl* + SiF₃Cl.", "r²SCAN+rVV10": -0.02, "CCSD(T) on a cluster": -0.04, "HSE06-D3(BJ)": -0.06, "rev-vdW-DF2": -0.03, "RPBE": 0.05, "ωB97M-V": -0.04}, {"member": "SiHCl(CH₃)₂", "note": "F* + SiHCl(CH₃)₂ → Cl* + SiHF(CH₃)₂.", "r²SCAN+rVV10": 0.14, "CCSD(T) on a cluster": 0.15, "HSE06-D3(BJ)": 0.12, "rev-vdW-DF2": 0.12, "RPBE": 0.19, "ωB97M-V": 0.12}], "agreement": {"margin": 0.03, "all methods but CCSD(T) on a cluster and RPBE": {"on_each_member's_sign": {"agree": 3, "disagree": 0, "too_close_to_tell": 3}, "on_each_pair's_order": {"agree": 12, "disagree": 0, "too_close_to_tell": 3}}, "all methods": {"on_each_member's_sign": {"agree": 3, "disagree": 1, "too_close_to_tell": 2}, "on_each_pair's_order": {"agree": 11, "disagree": 0, "too_close_to_tell": 4}}, "HSE06-D3(BJ) against r²SCAN+rVV10": {"on_each_member's_sign": {"agree": 3, "disagree": 0, "too_close_to_tell": 3}, "on_each_pair's_order": {"agree": 12, "disagree": 0, "too_close_to_tell": 3}, "mean_difference": -0.0233, "mean_absolute_difference_as_percent_of_the_mean_size": 35.9, "mean_absolute_difference_in_changes_between_members_as_percent_of_their_mean_size": 7.9}, "rev-vdW-DF2 against r²SCAN+rVV10": {"on_each_member's_sign": {"agree": 3, "disagree": 0, "too_close_to_tell": 3}, "on_each_pair's_order": {"agree": 12, "disagree": 0, "too_close_to_tell": 3}, "mean_difference": -0.0133, "mean_absolute_difference_as_percent_of_the_mean_size": 20.5, "mean_absolute_difference_in_changes_between_members_as_percent_of_their_mean_size": 11.0}, "ωB97M-V against r²SCAN+rVV10": {"on_each_member's_sign": {"agree": 3, "disagree": 0, "too_close_to_tell": 3}, "on_each_pair's_order": {"agree": 12, "disagree": 0, "too_close_to_tell": 3}, "mean_difference": -0.02, "mean_absolute_difference_as_percent_of_the_mean_size": 30.8, "mean_absolute_difference_in_changes_between_members_as_percent_of_their_mean_size": 0.0}, "CCSD(T) on a cluster against r²SCAN+rVV10": {"on_each_member's_sign": {"agree": 3, "disagree": 0, "too_close_to_tell": 3}, "on_each_pair's_order": {"agree": 12, "disagree": 0, "too_close_to_tell": 3}, "mean_difference": 0.005, "mean_absolute_difference_as_percent_of_the_mean_size": 17.9, "mean_absolute_difference_in_changes_between_members_as_percent_of_their_mean_size": 18.1}, "RPBE against r²SCAN+rVV10": {"on_each_member's_sign": {"agree": 3, "disagree": 0, "too_close_to_tell": 3}, "on_each_pair's_order": {"agree": 11, "disagree": 0, "too_close_to_tell": 4}, "mean_difference": 0.05, "mean_absolute_difference_as_percent_of_the_mean_size": 76.9, "mean_absolute_difference_in_changes_between_members_as_percent_of_their_mean_size": 20.5}}}]}